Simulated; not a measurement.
{"formula": "Bi2NiZrO6", "space_group": "P2_1/c", "property": "altermagnetism and spin splitting", "method": {"name": "r²SCAN+U (U = 2.4 eV on Ni)", "program": "dft", "known_error": "Its classing of a given order agreed with a second analysis for all 137 antiferromagnets in our tests, so it is as sure as the calculated order and structure."}, "notes": ["The values leave out spin–orbit coupling.", "The remaining notes are on the crystal's structure and ground state.", "In our tests on oxides of divalent Mn or Ni, the gap in r²SCAN with a U was mostly too narrow, by up to 1.8 eV.", "With spin–orbit coupling a gap in r²SCAN+U is usually too narrow, so it needn't be nearer the real one than the gap without.", "r²SCAN+U can choose the wrong magnetic order, or give one to a crystal that really has none."], "caution": "The crystal's structure or ground state is in some doubt; see the notes after the results.", "structure": {"cell": {"a": 5.523, "b": 5.862, "c": 9.658, "beta": 124.34}, "sites": [["Bi", "4e", 0.241, 0.0439, 0.7516], ["Ni", "2a", 0, 0, 0], ["Zr", "2d", 0.5, 0, 0.5], ["O", "4e", 0.1312, 0.1883, 0.4471], ["O", "4e", 0.2662, 0.693, 0.4465], ["O", "4e", 0.3638, 0.035, 0.2485]], "relaxed_in": "r²SCAN+U (U = 2.4 eV on Ni)", "starting_structure": "a calculated one from the Alexandria database"}, "values": {"is_altermagnet": false, "largest_spin_moment_within_a_sphere_μB": 1.72, "best_other_order_less_best_altermagnet_meV_per_magnetic_atom": -2.6}, "ground_state": {"method": "r²SCAN+U", "program": "dft", "energy_above_hull_meV_per_atom": 75, "magnetic_order": "antiferromagnetic"}, "notes_on_the_results": {"notes": ["In the calculated order, spins are opposed in all of the Ni–Ni pairs at 5.52 Å and in all at 5.65 Å. The real crystal's pattern can be another.", "It isn't an altermagnet, since a translation takes one spin's atoms to the other's, which makes the two spins' bands the same at every k-point. Of the orders that were searched, the best altermagnet lies 2.6 meV per Ni higher. That compares the best order of each sort on the structure and k-points of the search's rougher runs, and so leaves out what each gains by relaxing.", "The remaining notes are on the crystal's structure and ground state.", "The ground state's band edges weren't searched for again with spin–orbit coupling, so its gap with that may be too wide."]}}